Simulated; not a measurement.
{"formula": "La2Mn3IrSi4", "space_group": "P-4m2", "property": "Bader charges", "method": {"name": "r²SCAN, with Bader's analysis of the density", "program": "our DFT code", "known_error": "In our tests on over 100 crystals, our DFT code's and VASP's mean charges of an element differed by 0.01 e in the median, and by about 0.3 e at most, in perchlorates, where our DFT code's match a calculation with all the electrons."}, "notes": ["Sites are numbered by element in the order of the structure's list, and are given only where an element's atoms differ by 0.05 e or more.", "A Bader charge is not an oxidation state: in a salt it's usually smaller, and in an alloy it also counts how the atoms share the space.", "Our own script averages the atoms' charges, and gives any maximum of the density on a bond between two like atoms of a non-metal or metalloid to those atoms.", "Electrons between the atoms, as in an electride, count as an atom's unless the density has a maximum there.", "The values leave out spin–orbit coupling.", "The remaining notes are on the crystal's structure and ground state.", "r²SCAN can give a metal moments that are too large, or that the real one lacks, and can choose the wrong order."], "structure": {"cell": {"a": 4.171, "c": 10.461}, "sites": [["La", "2g", 0, 0.5, 0.2539], ["Mn", "1a", 0, 0, 0], ["Mn", "1b", 0.5, 0.5, 0], ["Mn", "1c", 0.5, 0.5, 0.5], ["Ir", "1d", 0, 0, 0.5], ["Si", "2g", 0, 0.5, 0.6228], ["Si", "2g", 0, 0.5, 0.8647]], "relaxed_in": "r²SCAN", "starting_structure": "a calculated one, made by putting other elements into a structure from the Materials Project or the Crystallography Open Database and relaxing it with the learned potential PET-OMat"}, "values": {"mean_charges_e": {"La": 1.5, "Mn": 0.43, "Ir": -1.64, "Si": -0.66}, "charges_of_unlike_sites_e": {"Mn1": 0.41, "Mn2": 0.39, "Mn3": 0.5, "Si1": -0.18, "Si2": -1.15}, "mean_basin_volumes_Å3": {"La": 20.8, "Mn": 13.7, "Ir": 23.4, "Si": 19.0}}, "ground_state": {"method": "r²SCAN", "program": "our DFT code", "energy_above_hull_meV_per_atom": 8, "magnetic_order": "ferrimagnetic"}, "run_times": {"this_property": ["Our DFT code, r²SCAN single point with Bader charges (10 atoms, 486 k-points, spin-polarised): 35 s on 16 vCPUs (AMD EPYC)."]}}